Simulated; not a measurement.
{"material": "amorphous SiO₂/largely crystalline HfO₂ with an oxide layer of 50% Dy and 50% Ra, at 3.6×10¹⁴ cations/cm²", "family": "thinner and thicker dipole layers between amorphous silica and largely crystalline hafnia", "design": {"dopant": "Ra", "codopant": "Dy", "share": 50, "cations": 4}, "added_cations_1e14_per_cm2": {"Dy": 1.81, "Ra": 1.81}, "method": "Learned potentials made this structure. NEP89 quenched the two films, and PET-MAD relaxed them, and then, with every mass set to 25 u, melted the middle of the stack at 5000 K, held it at 3200 K for 4.5 ps, cooled it to 1400 K in 9 ps and then to 100 K, and relaxed it. r²SCAN in our DFT code at 500 eV (PAW, Γ point, dipole correction) then relaxed it for up to 12 steps, towards 0.12 eV/Å. Atoms tagged 0 stayed where the potentials put them, and those tagged 2 moved as one body. The undoped stacks' and crystalline oxides' values were calculated beforehand in our DFT code, with the same PAW files. A threshold shift is the vacuum step of a blank, which is the same stack with a layer of HfO₂, less this stack's. The learned potential is poor for open 4f shells, so it melted Y in place of Dy, and only the DFT relaxation tells the two apart. There Dy is trivalent, with its 4f electrons held in the core, so their levels are left out of the gap. The blank's layer has as many cations as this one. What HSE06 adds to the blank is taken from a blank with eight. No cell was tested for whether bonds still join the silica to the hafnia.", "check_against_measurements": "At this dose the method failed its check. With La, Al and Y, mean shifts from the blank were 0.165 V off, where predicting no shift gives 0.166, though the three came out in the measured order. From the stack with no layer, which wasn't the check's zero, they were 0.05 V off. The measured values were interpolated or scaled from other doses, and the other elements and quantities are unchecked at this one. Measured with Dy alone, in other stacks: about −0.25 V from a 1 nm cap, of which an unknown share reached the interface (Van Elshocht et al., Journal of Vacuum Science and Technology B 27, 209, 2009). No measured shift was compared for Ra.", "limits": "There is no silicon channel, gate metal or fixed charge, and the layer was put at the interface by hand. The potentials have no explicit long-range electrostatics. PET-MAD's energies favour large dipoles more than r²SCAN's do, so it probably exaggerates differences between layers. The slab's free faces can set its gap. The melt's height is fixed by an assumed volume for each oxide, which the added thickness mostly repeats.", "note": "This is one small glass. Its step scatters from glass to glass by 0.6 to 1.2 V, depending on the layer, so only the mean of many is a prediction. A state's shares are as our DFT code divides it among the atoms, and another division would give other shares.", "caution": "Some of these results are doubtful; see the notes after them.", "zero_of_the_shifts": "The blank only adds HfO₂ to HfO₂, which should shift nothing, yet its vacuum step lies 0.21 ± 0.05 V from that of the stack with no layer, for an unknown cause. So the zero of these shifts is unsure by about that much, and those from the blank were mostly more negative than the measured ones.", "threshold_shift_of_all_cells_V": {"mean": -0.518, "standard_error": 0.079, "cells": 128, "mean_from_the_stack_with_no_layer": -0.305}, "r2SCAN": {"vacuum_step_hafnia_less_silica_eV": -0.021, "slab_gap_eV": 3.82, "highest_filled_state_shares": {"O": 0.93, "Si": 0.0, "Hf": 0.05, "Dy": 0.0, "Ra": 0.01}, "lowest_empty_state_shares": {"O": 0.67, "Si": 0.17, "Hf": 0.03, "Dy": 0.12, "Ra": 0.01}, "threshold_shift_V": -1.594, "largest_force_left_eV_per_angstrom": 0.101, "dopants": {"Dy": {"effective_coordination_number": 3.93, "oxygen_bond_angstrom": 2.169, "share_of_its_oxygens_on_Si": 0.89, "share_of_its_oxygens_on_Hf": 0.33}, "Ra": {"effective_coordination_number": 5.31, "oxygen_bond_angstrom": 2.755, "share_of_its_oxygens_on_Si": 0.18, "share_of_its_oxygens_on_Hf": 0.82}}, "Si_O_Si_bridges": 41, "oxygens_on_one_Si": 14, "O_O_bonds": 0}, "structure_from_the_learned_potentials": {"cell_angstrom": [10.5, 10.5, 28.0], "elements": "O O Si O O O O Si O O O Si O O O Si O Si Si O O O O O O O Si O Si Si O O O Si O O Si O Si O Si O O O O Si O O Si O Si O O O O Si O O Si O O Si Si O O Si Si O Si Si O O O O Hf O O O O O O O O O Hf Hf O Hf Hf O O Hf O Hf O O O Hf O Hf Hf O O O O O O Hf Hf O O O Hf Hf O O Hf O Hf O O Hf O O O Hf O O O O Hf Hf O Hf O O O Hf O O O O Hf Hf Dy O O O Ra Ra O Dy O", "tags": "100010011000011001001011001001101010111110011001111100111000010011110011221211122212221211122112112121212221221112121211222212211112221121112121111111111", "positions_angstrom": [[6.428, 8.967, 9.868], [10.329, 9.98, 5.42], [3.38, 1.358, 6.123], [6.757, 5.049, 8.316], [0.726, 9.279, 10.049], [6.169, 8.656, 5.619], [4.841, 9.188, 7.802], [3.857, 10.15, 11.907], [5.951, 0.272, 14.864], [3.032, 5.545, 5.194], [8.821, 7.913, 5.496], [7.364, 7.682, 6.163], [7.902, 3.769, 6.348], [5.262, 5.604, 10.384], [9.007, 4.543, 10.378], [0.332, 0.782, 6.238], [10.494, 8.426, 7.528], [4.293, 2.057, 9.069], [10.331, 9.633, 8.617], [9.469, 2.91, 8.344], [6.691, 3.304, 10.417], [4.723, 3.605, 8.944], [2.673, 4.578, 10.87], [5.444, 0.913, 9.242], [10.488, 4.592, 6.64], [1.016, 7.548, 5.229], [10.103, 3.714, 9.602], [3.54, 8.05, 5.857], [9.413, 3.357, 6.783], [4.015, 5.514, 11.391], [0.652, 2.79, 10.396], [0.295, 0.471, 7.841], [7.322, 10.085, 12.717], [10.304, 8.426, 5.898], [3.283, 6.916, 11.477], [1.853, 0.997, 5.802], [0.824, 9.642, 11.759], [10.049, 6.204, 11.975], [5.836, 10.332, 13.337], [8.312, 7.106, 10.237], [2.145, 2.986, 11.015], [9.912, 2.078, 5.916], [6.963, 6.157, 5.859], [2.051, 2.734, 12.586], [0.67, 4.941, 9.092], [3.625, 4.202, 5.961], [1.872, 6.428, 7.36], [0.96, 8.195, 12.44], [7.766, 8.304, 9.28], [3.999, 9.616, 10.378], [5.974, 4.39, 9.557], [2.257, 10.382, 12.098], [3.558, 1.579, 7.73], [3.666, 2.724, 5.271], [4.633, 9.174, 13.052], [5.184, 9.801, 9.277], [4.934, 0.877, 12.335], [4.324, 0.111, 5.656], [2.386, 6.914, 5.876], [5.187, 4.408, 6.328], [7.48, 7.823, 7.762], [8.678, 0.56, 12.992], [4.714, 9.126, 6.2], [2.556, 3.998, 7.184], [10.014, 10.379, 12.292], [8.618, 5.852, 11.286], [9.971, 3.005, 18.108], [0.181, 8.023, 15.527], [6.7, 4.818, 6.705], [1.29, 4.928, 7.596], [8.443, 1.953, 12.267], [8.822, 9.552, 9.166], [6.491, 5.766, 22.741], [1.24, 8.52, 20.981], [2.867, 3.654, 17.246], [1.232, 5.793, 20.789], [1.028, 9.971, 17.164], [9.156, 5.647, 14.742], [9.771, 4.482, 18.829], [4.744, 8.522, 20.969], [4.743, 0.547, 20.784], [6.491, 0.516, 22.737], [8.737, 2.41, 17.208], [2.988, 5.768, 22.735], [9.993, 9.64, 21.278], [8.239, 1.803, 22.374], [2.958, 4.63, 19.185], [8.239, 7.052, 22.371], [1.364, 0.734, 18.635], [0.938, 2.645, 17.52], [9.83, 9.855, 19.1], [4.74, 1.805, 22.368], [4.739, 3.271, 20.978], [4.728, 0.581, 18.617], [6.668, 4.771, 19.007], [9.99, 8.205, 22.806], [4.474, 4.733, 12.777], [8.229, 0.752, 18.705], [6.488, 8.208, 22.793], [4.823, 5.976, 18.548], [4.74, 7.057, 22.362], [9.953, 1.857, 19.273], [6.488, 2.957, 22.802], [6.419, 1.492, 17.738], [1.236, 3.268, 20.978], [9.988, 5.763, 22.741], [8.246, 8.517, 20.98], [9.878, 8.708, 17.253], [9.986, 4.387, 21.271], [9.987, 2.955, 22.798], [3.158, 3.104, 15.35], [8.115, 7.317, 17.081], [8.17, 6.083, 18.75], [2.987, 4.388, 21.271], [8.756, 0.735, 14.597], [2.994, 8.207, 22.792], [2.804, 4.075, 13.791], [9.994, 0.515, 22.75], [0.027, 6.68, 14.063], [6.519, 7.288, 19.115], [2.988, 2.956, 22.798], [2.993, 9.64, 21.267], [8.246, 0.541, 20.793], [4.742, 5.792, 20.785], [8.161, 9.96, 17.081], [1.239, 1.804, 22.37], [2.995, 0.516, 22.735], [3.206, 1.818, 18.167], [7.472, 5.425, 12.298], [6.568, 9.953, 19.215], [7.318, 1.519, 15.783], [6.49, 4.388, 21.272], [8.237, 3.264, 20.978], [1.237, 7.054, 22.37], [10.202, 7.155, 18.546], [6.784, 3.048, 14.74], [8.238, 5.791, 20.789], [1.483, 6.128, 18.674], [4.601, 4.64, 17.123], [2.949, 10.038, 19.214], [1.236, 0.545, 20.789], [5.319, 7.153, 16.832], [6.497, 9.64, 21.267], [6.51, 8.59, 17.594], [1.319, 6.82, 10.771], [4.847, 9.725, 17.226], [3.092, 7.184, 18.45], [3.194, 2.006, 10.276], [6.681, 5.65, 15.049], [3.022, 8.46, 15.903], [1.725, 5.67, 14.002], [6.867, 3.268, 12.486], [1.61, 5.221, 16.969]]}, "structure_after_r2SCAN": {"cell_angstrom": [10.5, 10.5, 28.0], "elements": "O O Si O O O O Si O O O Si O O O Si O Si Si O O O O O O O Si O Si Si O O O Si O O Si O Si O Si O O O O Si O O Si O Si O O O O Si O O Si O O Si Si O O Si Si O Si Si O O O O Hf O O O O O O O O O Hf Hf O Hf Hf O O Hf O Hf O O O Hf O Hf Hf O O O O O O Hf Hf O O O Hf Hf O O Hf O Hf O O Hf O O O Hf O O O O Hf Hf O Hf O O O Hf O O O O Hf Hf Dy O O O Ra Ra O Dy O", "tags": "100010011000011001001011001001101010111110011001111100111000010011110011221211122212221211122112112121212221221112121211222212211112221121112121111111111", "positions_angstrom": [[6.447, 8.971, 9.857], [10.329, 9.98, 5.42], [3.38, 1.358, 6.123], [6.757, 5.049, 8.316], [0.744, 9.298, 10.008], [6.169, 8.656, 5.619], [4.841, 9.188, 7.802], [3.903, 10.203, 11.878], [6.073, 0.528, 14.739], [3.032, 5.545, 5.194], [8.821, 7.913, 5.496], [7.364, 7.682, 6.163], [7.902, 3.769, 6.348], [5.228, 5.667, 10.32], [8.985, 4.59, 10.341], [0.332, 0.782, 6.238], [10.494, 8.426, 7.528], [4.296, 2.061, 9.072], [10.331, 9.633, 8.617], [9.469, 2.91, 8.344], [6.643, 3.349, 10.465], [4.723, 3.605, 8.944], [2.697, 4.596, 10.876], [5.453, 0.918, 9.224], [10.488, 4.592, 6.64], [1.016, 7.548, 5.229], [10.094, 3.727, 9.614], [3.54, 8.05, 5.857], [9.413, 3.357, 6.783], [4.025, 5.568, 11.382], [0.652, 2.829, 10.42], [0.295, 0.471, 7.841], [7.387, 10.346, 12.574], [10.304, 8.426, 5.898], [3.277, 6.968, 11.456], [1.853, 0.997, 5.802], [0.848, 9.705, 11.714], [10.171, 6.173, 11.931], [5.908, 10.546, 13.235], [8.466, 7.195, 10.182], [2.157, 3.009, 11.022], [9.912, 2.078, 5.916], [6.963, 6.157, 5.859], [2.119, 2.713, 12.583], [0.672, 4.943, 9.085], [3.625, 4.202, 5.961], [1.872, 6.428, 7.36], [0.902, 8.251, 12.381], [7.794, 8.345, 9.259], [4.017, 9.621, 10.361], [5.953, 4.415, 9.567], [2.298, 10.386, 12.063], [3.558, 1.579, 7.73], [3.666, 2.724, 5.271], [4.759, 9.306, 13.022], [5.201, 9.807, 9.271], [4.914, 0.991, 12.229], [4.324, 0.111, 5.656], [2.386, 6.914, 5.876], [5.187, 4.408, 6.328], [7.48, 7.823, 7.762], [8.774, 0.771, 12.878], [4.714, 9.126, 6.2], [2.556, 3.998, 7.184], [10.067, 10.514, 12.177], [8.723, 5.945, 11.246], [10.165, 3.321, 18.015], [0.389, 8.215, 15.489], [6.7, 4.818, 6.705], [1.29, 4.928, 7.596], [8.632, 2.182, 12.16], [8.811, 9.617, 9.114], [6.697, 6.122, 22.662], [1.447, 8.876, 20.901], [3.071, 3.985, 17.197], [1.439, 6.148, 20.71], [1.184, 10.331, 17.075], [9.237, 5.888, 14.685], [9.956, 4.805, 18.722], [4.951, 8.878, 20.889], [4.95, 0.903, 20.704], [6.698, 0.872, 22.657], [8.96, 2.675, 17.107], [3.195, 6.123, 22.656], [10.2, 9.996, 21.199], [8.446, 2.159, 22.294], [3.16, 4.974, 19.108], [8.446, 7.408, 22.291], [1.567, 1.072, 18.555], [1.139, 2.971, 17.444], [10.008, 10.186, 19.009], [4.947, 2.161, 22.288], [4.946, 3.626, 20.899], [4.939, 0.94, 18.552], [6.865, 5.122, 18.921], [10.197, 8.561, 22.726], [4.539, 4.831, 12.756], [8.452, 1.082, 18.63], [6.695, 8.563, 22.713], [4.999, 6.332, 18.469], [4.947, 7.413, 22.283], [10.155, 2.204, 19.211], [6.695, 3.313, 22.723], [6.619, 1.846, 17.671], [1.443, 3.624, 20.898], [10.194, 6.119, 22.662], [8.453, 8.873, 20.901], [10.065, 9.028, 17.148], [10.192, 4.743, 21.191], [10.194, 3.311, 22.719], [3.316, 3.253, 15.349], [8.298, 7.666, 17.014], [8.36, 6.425, 18.671], [3.194, 4.744, 21.191], [8.876, 0.921, 14.476], [3.2, 8.562, 22.712], [2.892, 4.097, 13.745], [10.2, 0.87, 22.67], [0.193, 6.819, 14.062], [6.707, 7.633, 19.055], [3.194, 3.312, 22.718], [3.2, 9.995, 21.187], [8.453, 0.897, 20.713], [4.948, 6.148, 20.706], [8.339, 10.303, 16.968], [1.445, 2.159, 22.29], [3.202, 0.871, 22.655], [3.405, 2.181, 18.155], [7.54, 5.651, 12.251], [6.781, 10.301, 19.139], [7.473, 1.725, 15.722], [6.697, 4.744, 21.193], [8.444, 3.619, 20.899], [1.444, 7.41, 22.29], [10.411, 7.499, 18.46], [6.944, 3.243, 14.684], [8.444, 6.147, 20.709], [1.677, 6.459, 18.593], [4.794, 4.979, 17.036], [3.151, 10.383, 19.119], [1.442, 0.901, 20.709], [5.483, 7.512, 16.786], [6.704, 9.996, 21.188], [6.695, 8.927, 17.529], [1.334, 6.868, 10.721], [5.081, 10.113, 17.147], [3.27, 7.527, 18.396], [3.161, 2.014, 10.237], [6.711, 5.889, 15.087], [3.191, 8.84, 15.906], [1.792, 5.665, 13.922], [7.085, 3.528, 12.508], [1.82, 5.55, 16.889]]}, "notes_on_the_results": {"known_limit": "Where our DFT code holds a lanthanide's 4f shell in the core, it uses pslibrary's PAW files with an added f projector. That projector was set by agreement with VASP, so a repeat in VASP isn't wholly independent. "}, "run_times": ["melt and quench of 2 cells with the learned potential PET-MAD, 64 runs (153 atoms): 2,595 to 5,361 s each on 4 vCPUs (AMD EPYC, Intel Xeon).", "r²SCAN relaxation in our DFT code, 128 runs (153 atoms): 208 to 2,687 s each on 16 vCPUs (AMD EPYC, Intel Xeon).", "HSE06 single point in our DFT code, 4 runs (153 atoms): 413 to 945 s each on 16 vCPUs (AMD EPYC, Intel Xeon)."]}